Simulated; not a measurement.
{"formula": "BaGdCuSeS2", "space_group": "Cmcm", "property": "refractive index and optical absorption", "method": {"name": "r²SCAN+rVV10 by independent particles, moved to HSE06's gap, without excitons, local fields, phonons or spin–orbit coupling", "program": "dft", "known_error": "We have no test on magnets, and in our tests on 54 other crystals with direct gaps over 1.2 eV, it missed the refractive index measured below the gap by 3% on average."}, "notes": ["In a magnet one shift for all transitions is crude, and those within an ion's own shell, which colour many such crystals, are missing. r²SCAN+rVV10 misplaces the f levels of Gd, so the transitions from or to them are unreliable.", "The onsets share the error of HSE06's gap. In our tests on 80 compounds of Cu or Ag, HSE06 missed the measured gap by 0.35 eV on average, and was usually too narrow.", "The remaining notes are on the crystal's structure and ground state.", "The gap in r²SCAN+rVV10 is typically 20 to 30% too narrow, by our tests.", "r²SCAN+rVV10 can choose the wrong magnetic order, or give one to a crystal that really has none."], "structure": {"cell": {"a": 4.064, "b": 13.668, "c": 10.553}, "sites": [["Ba", "4c", 0, 0.2447, 0.25], ["Gd", "4a", 0, 0, 0], ["Cu", "4c", 0, 0.5328, 0.25], ["Se", "4c", 0, 0.926, 0.25], ["S", "8f", 0, 0.371, 0.5689]], "relaxed_in": "r²SCAN+rVV10", "starting_structure": "a calculated one from the Open Quantum Materials Database"}, "values": {"refractive_index_at_long_wavelengths": 2.48, "electronic_permittivity": 6.13, "refractive_index_at_589_nm": 2.65, "refractive_index_at_589_nm_by_polarisation": {"along a": 2.68, "along b": 2.58, "along c": 2.69}, "birefringence_at_long_wavelengths": 0.089, "birefringence_at_589_nm": 0.111, "abbe_number": null, "onset_of_direct_absorption_at_1_per_μm_eV": 2.6, "onset_above_band_gap_eV": 0.61, "onset_of_direct_absorption_at_10_per_μm_eV": 3.39, "direct_absorption_at_589_nm_per_μm": 0, "efficiency_of_an_ideal_solar_cell_0.5_μm_thick_by_direct_absorption_percent": 8.1}, "ground_state": {"method": "r²SCAN+rVV10", "program": "dft", "energy_above_hull_meV_per_atom": 22, "magnetic_order": "antiferromagnetic"}, "notes_on_the_results": {"notes": ["Every transition is moved up by 0.65 eV, which makes the least direct gap 2.17 eV, as in HSE06. The band gap in HSE06 is 1.99 eV, and without phonons nothing is absorbed between the two.", "The transition across r²SCAN+rVV10's least direct gap is weak: its Kane energy 2|p|²/m is 0.02 eV, as a mean over polarisations (0.05 along a, 0.00 along b and 0.02 along c). That is summed over the 2 transitions within about 0.03 eV of the lowest. The first transition at that point whose mean Kane energy is 1 eV or more lies 1.77 eV higher.", "Direct absorption that is under 1 per μm, but can still matter in a thick piece, begins at the least direct gap of 2.17 eV.", "Some polarisation reaches 1 per μm at 2.57 eV, and at 2.97 eV all of them do, a spread of 0.40 eV. By axis, it is first reached at 2.63 eV along a, 2.57 eV along b and 2.97 eV along c.", "Up to 9 eV, the mean ε₂, smoothed by 0.1 eV, has peaks of 8.8 at 4.3 eV and 7.9 at 7.7 eV.", "The mean index rises by 0.1890 from 656 to 486 nm, for an Abbe number of 8.7, which doesn't count, since the crystal absorbs at or near those wavelengths.", "Sunlight (AM1.5G) offers 14.7 mA/cm² above the band gap of 1.99 eV, of which a film 500 nm thick on a mirror, with no reflection at its front, absorbs 5.3 by direct transitions. With only the radiative loss of a perfect absorber with that gap, a film's efficiency would be 8.1%."]}, "run_times": {"this_property": ["HSE06 single point with band energies (24 atoms, 12 k-points, bands at 4 k-points, spin-polarised): 1.8 min on 16 vCPUs (Intel Xeon).", "r²SCAN+rVV10 single point with independent-particle optics (24 atoms, 72 k-points, 325 bands, k·p interpolation between the k-points, spin-polarised): 4.8 min on 16 vCPUs (AMD EPYC).", "r²SCAN+rVV10 single point with independent-particle optics (24 atoms, 72 k-points, 1 k-point for the optics, 110 empty bands, spin-polarised): 1.9 min on 16 vCPUs (Intel Xeon).", "Together these used 2.3 vCPU-hours."]}}